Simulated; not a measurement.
{"formula": "LaPt2Cu", "space_group": "R-3m", "property": "optical response and colour of a metal", "method": {"name": "r²SCAN", "program": "dft", "known_error": "In our tests on 21 metals, its reflectance near 633 nm missed the measured one by 4 percentage points in the median, but by 19 to 28 in copper, TiN and AuAl₂, and in an earlier test by 38 in VN."}, "notes": ["The spectrum is that of independent particles, without local fields or spin–orbit coupling. The free electrons' damping isn't calculated, but taken as 0.1 eV. The transitions between bands are smeared by 0.1 eV, and their lifetimes, which would smooth peaks and dips, are left out.", "A reflectance is a flat surface's at normal incidence, and the colour is that of its mirror reflection in daylight. They and ε are means over polarisations. The film is free-standing and has that mean ε, and the sunlight is AM1.5G. The sphere is far smaller than the wavelength, and a value for a range is a mean over photon energy.", "r²SCAN puts the filled d bands of Cu too high, so any transitions from them begin too low, in a true metal by some tenths of an eV. r²SCAN misplaces the f levels of La, so the transitions from or to them are unreliable.", "The lowest plasmon is taken as the first energy at which ε₁ rises through zero with an ε₂ under 2, or under 5 if that zero is sharp. The strongest peak of energy loss can lie far higher. Over 8 eV ε₁ often grazes zero, so the plasmon can be many eV wide, and another zero could have counted. Its energy hasn't been tested against measurement."], "structure": {"cell": {"a": 5.511, "c": 25.142}, "sites": [["La", "3a", 0, 0, 0], ["La", "6c", 0, 0, 0.1396], ["Pt", "18h", 0.1665, 0.8335, 0.2513], ["Cu", "3b", 0, 0, 0.5], ["Cu", "6c", 0, 0, 0.3329]], "relaxed_in": "r²SCAN", "starting_structure": "a calculated one from the Alexandria database"}, "values": {"unscreened_plasma_energy_of_free_electrons_eV": 3.11, "least_unscreened_plasma_energy_over_polarisations_eV": 2.62, "polarisation_of_plasmon_and_onset": "along c", "lowest_plasmon_eV": 12.77, "interband_onset_eV": null, "reflectance_percent": {"450 nm": 53, "550 nm": 55, "633 nm": 57, "650 nm": 58}, "permittivity_at_633_nm": {"ε1": -2.6, "ε2": 22}, "interband_ε2": {"0.5 eV": 83, "0.75 eV": 43, "1 eV": 32, "1.25 eV": 27, "1.5 eV": 30, "2 eV": 21, "3 eV": 15, "5 eV": 7.3}, "plasmonic_quality_−ε1/ε2_at_633_nm": 0.12, "colour_CIELAB": {"L*": 79, "a*": 0, "b*": 2, "C*": 2}, "sunlight_absorbed_by_an_opaque_piece_percent": 41, "daylight_through_a_10_nm_film_percent": 22, "width_of_hyperbolic_range_eV": 0.0, "absorption_of_a_small_sphere_in_water_um2_per_um3": {"400 to 700 nm": 15, "700 to 1350 nm": 4.5}, "mean_interband_ε2_from_800_to_2500_nm": 38}, "ground_state": {"method": "r²SCAN", "program": "dft", "energy_above_hull_meV_per_atom": 26, "magnetic_order": "none"}, "notes_on_the_results": {"notes": ["The free electrons' plasma energy is 3.11 eV (2.6 across c and 3.9 along c). The plasmon is given for light polarised along c, where the crystal conducts best. That polarisation's ε₁ first rises through zero at 1.20 eV, but with an ε₂ of 30 that is too damped to count as a plasmon. The lowest zero that is sharp, or has little loss, is the plasmon at 12.77 eV.", "For light polarised along c, the ε₂ of the transitions between bands is already over 1 at 0.3 eV, the lowest energy that is looked at, so no onset is given. A clear window, in which it stays under 1 just above the plasmon, is looked for only where the plasmon lies under 5 eV.", "At 633 nm, by axis, ε is 1.6 + 21i across c and −11 + 23i along c. Depending on the polarisation, it reflects 53% across c and 66% along c, a contrast of 13 points.", "The absorption of a small sphere of it in water has no strong, clear peak between 0.5 and 5 eV, but rises to 65 μm² per μm³ by 5 eV. The sphere's plasmon needs ε₁ near −3.5 and a small ε₂.", "From 1.88 eV to 2.45 eV, ε₁ is negative for one polarisation and positive for another, and that is the widest of several such stretches. But to count as hyperbolic it has to be larger in size than ε₂ in both, and no such range is 0.05 eV wide. Within that stretch it comes nearest at 2.12 eV, where ε is 4.0 + 21i across c and −8.1 + 18i along c."]}, "run_times": {"this_property": ["r²SCAN single point with independent-particle optics (12 atoms, 256 k-points, 232 bands, k·p interpolation between the k-points): 2.7 min on 4 vCPUs (AMD EPYC)."]}}